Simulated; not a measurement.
{"formula": "CsRb2CdH5", "space_group": "I4/mcm", "property": "point defect", "of": {"defect": "Cr on Cd's site"}, "method": {"name": "HSE06 supercell at one k-point, with the atoms held where r²SCAN left them after a search in PBEsol, and corrected for its size", "program": "VASP 6.6.1, with our DFT code for the band gap and the permittivities, and pydefect 0.10.1 for the correction", "known_error": "Twelve levels of V to Ni in five semiconductors, none an oxide or halide, lay 0.2 eV too near the valence band on average and up to 0.75."}, "notes": ["Charges from +4 to −2 were calculated, in a supercell of 72 atoms whose images lie 11.4 Å apart. There, at one mean-value k-point, away from Γ, VASP relaxed 39 defect structures with PBEsol, and then, with r²SCAN, the best at each charge that the defect held. A relaxation stops, often at its first step in the second functional, once it is predicted to gain under 4 meV more in the first or 8 meV in the second, and that gain is counted. One that runs out of steps may have up to 50 meV left. The size correction (after Kumagai and Oba) uses a static permittivity of 7.4 to 8.1 by axis.", "VASP then ran HSE06 on four of the defect's structures and on the perfect cell, with the atoms held. Those are the states that were stable in r²SCAN or might become so, with any other spin that lay lowest in PBEsol but that neither of the two could hold, and the hybrid hasn't tested any other charge. The valence-band top is the perfect cell's highest level, moved by r²SCAN's step from its k-point to the true top, and the gap of 3.8 eV is HSE06's by our DFT code.", "Only the nearest neighbours are listed, so longer bonds may be left out.", "The remaining notes are on the crystal's structure and ground state.", "The gap in r²SCAN is typically 20 to 30% too narrow, by our tests."], "caution": "Some of these results are doubtful; see the notes after them.", "structure": {"cell": {"a": 8.079, "c": 12.334}, "sites": [["Cs", "4a", 0, 0, 0.25], ["Rb", "8h", 0.1804, 0.6804, 0], ["Cd", "4b", 0, 0.5, 0.25], ["H", "4c", 0, 0, 0], ["H", "16l", 0.1269, 0.6269, 0.3413]], "relaxed_in": "r²SCAN", "starting_structure": "a calculated one from the Alexandria database"}, "values": {"host_band_gap_eV": 3.79, "stable_charges": [1, 0, -1], "further_charges_may_be_stable": true, "transition_levels": [{"charges": "+1/0", "above_valence_band_eV": 0.36, "below_conduction_band_eV": 3.42}, {"charges": "0/-1", "above_valence_band_eV": 2.59, "below_conduction_band_eV": 1.19}]}, "ground_state": {"method": "r²SCAN", "program": "our DFT code", "energy_above_hull_meV_per_atom": 0, "magnetic_order": "none"}, "notes_on_the_results": {"notes": ["As the Fermi level rises through the gap, the defect's charge goes from +1 to 0, then −1. (+1/0) lies 0.36 eV above the valence-band top and 3.42 eV below the conduction-band bottom. (0/−1) lies 2.59 eV above the valence-band top and 1.19 eV below the conduction-band bottom.", "Counting from the valence-band top, the study from r²SCAN's energies, in the same gap, has (+1/0) at 0.47 eV; (0/−1) at 2.49 eV.", "At a charge of +1, with three unpaired electrons and 93% of the atoms' spin on one Cr, it has 4 H at 1.67 Å, where Cd had 4 H at 1.84 Å. At a charge of 0, with four unpaired electrons and 96% of the atoms' spin on one Cr, it has 4 H at 1.76 Å, where Cd had 4 H at 1.84 Å. At a charge of −1, with five unpaired electrons and 93% of the atoms' spin on one Cr, it has 4 H at 1.85 Å, where Cd had 4 H at 1.84 Å.", "At a charge of +4 the run of a structure that isn't among the stable ones in r²SCAN didn't finish soundly, and is left out.", "At a charge of +4 at least one starting structure didn't settle, or rearranged the whole cell, and is left out. Where Cr has a partly filled d or f shell, its levels are less sure, since its structures and spins come from semilocal functionals, and a hybrid too can misplace such a shell.", "HSE06 often makes so wide a gap too narrow, by a few tenths of an eV or, in the widest, by over 2 eV, so levels may lie further from one edge or both than is given, and one just inside the true gap may be missed."]}, "run_times": {"this_property": ["Our DFT code, r²SCAN single point (18 atoms, 3×3×3 k-mesh): 7 s on 4 vCPUs (Intel Xeon).", "Our DFT code, HSE06 single point with band energies (18 atoms, 16 k-points, bands at 1 k-point): 44 s on 16 vCPUs (Intel Xeon).", "Our DFT code, r²SCAN single point with band energies (18 atoms, 75 k-points, bands at 4 k-points): 11 s on 4 vCPUs (Intel Xeon).", "Our DFT code, r²SCAN DFPT Γ-point phonons, permittivity and Born charges with their ground state (18 atoms, 3×3×3 k-mesh, further k-points of its own for the field's response): 42 s on 16 vCPUs (Intel Xeon).", "pydefect, finite-size charge corrections, 46 runs: 2 to 4 s each on 4 vCPUs, summing to 96 s.", "Its runs, timed or not, include those on the perfect crystal, and the semilocal search for the defect's structures."]}}